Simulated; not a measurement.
{"formula": "Fr2NaAmCl6", "space_group": "Fm-3m", "property": "electric field gradients and quadrupole couplings", "method": {"name": "r²SCAN+rVV10", "program": "dft", "known_error": "In our tests on 74 crystals, none a known magnet or with a U, 83 quadrupole couplings lay typically 10% from the measured ones, but small ones can be far off, and in four salts with nearly degenerate d orbitals Fe's Mössbauer splittings were mostly 1.6 to 3 times too large."}, "notes": ["The gradients are for atoms at rest. Vzz is the tensor's principal value of largest size. A coupling is the size of eQVzz/h, for the isotope's tabulated quadrupole moment Q (Stone, IAEA, INDC(NDS)-0833, 2021).", "Spin–orbit coupling is left out, which can move the gradients at and beside Am. In our tests it moved some heavy elements' by next to nothing, and Bi's in Bi₂Se₃ by over half.", "We haven't compared a gradient at Fr with measurement, so the known error doesn't cover it.", "The gradients are those of the magnetic state, whose order, uneven filling of the orbitals or slight distortion can give a site a gradient or an asymmetry that the structure's symmetry forbids. Where it makes a site's atoms differ, the largest is given. An NQR line leaves out the hyperfine field of that order, which would split it.", "The remaining notes are on the crystal's structure and ground state.", "Nearly all the compounds of Am and Fr from which the hull is built are copies of like elements' compounds, so a missing competing phase is likelier than usual.", "A partly filled 5f shell has several states in r²SCAN, and a calculation can end in one that is up to 0.1 eV per atom above the lowest, with another gap and another ranking of the magnetic orders. In our tests against measurement, r²SCAN bound trivalent americium too weakly, by about 0.8 eV for each Am atom, and tetravalent by 0.4. So it can make americium divalent where it really isn't.", "The ground state's moments on americium are the spins alone, without the orbital moments that spin–orbit coupling brings. In trivalent americium, the usual kind, the orbital moment cancels the spin, so americium may really have no moment.", "r²SCAN puts the filled 5f levels of americium too high and the empty ones too low, so the real gap may be much wider than r²SCAN's, as it was by 1.5 to 2 eV in our tests of three dioxides.", "With spin–orbit coupling a gap in r²SCAN+rVV10 is usually too narrow, so it needn't be nearer the real one than the gap without.", "r²SCAN+rVV10 can choose the wrong magnetic order, or give one to a crystal that really has none."], "caution": "The crystal's structure or ground state is in some doubt; see the notes after the results.", "values": {"sites": {"Fr": {"Vzz_1e21_V_per_m2": -0.55, "asymmetry": 0.0}, "Na": {"Vzz_1e21_V_per_m2": -0.026, "asymmetry": 0.0, "isotope": "23Na", "quadrupole_coupling_size_MHz": 0.066, "highest_NQR_line_MHz": 0.033}, "Am": {"Vzz_1e21_V_per_m2": null}, "Cl": {"Vzz_1e21_V_per_m2": 3.15, "asymmetry": 0.17, "Vzz_axis": "along its bonds to Am and Na", "isotope": "35Cl", "quadrupole_coupling_size_MHz": 6.21, "highest_NQR_line_MHz": 3.12}}}, "structure": {"cell": {"a": 10.816}, "sites": [["Fr", "8c", 0.25, 0.25, 0.25], ["Na", "4a", 0, 0, 0], ["Am", "4b", 0.5, 0.5, 0.5], ["Cl", "24e", 0.2511, 0, 0]], "relaxed_in": "r²SCAN+rVV10", "starting_structure": "a guess, made by putting other elements into another crystal's structure, with its cell estimated from like compounds, by learned potentials and a fit to DFT's volumes"}, "ground_state": {"method": "r²SCAN+rVV10", "program": "dft", "energy_above_hull_meV_per_atom": 0, "magnetic_order": "ferromagnetic", "kind_of_order_is_decided_in_this_method": false}, "notes_on_the_results": {"notes": ["In 10²¹ V/m², Vzz comes out as +3.15 (asymmetry 0.00) at Am. That isn't given as a value, since the f shell may be partly filled, and this calculation can't be relied on for which of its orbitals are filled.", "By Löwdin's projections, Cl's p orbital along the axis of Vzz holds 1.81 electrons, and the two across it 1.88 each on average. These counts move charge from anions to cations, so they compare only between sites with like neighbours, and to about 0.03 electron. In our tests an imbalance of under 0.2 electron followed the gradient poorly.", "The remaining notes are on the crystal's structure and ground state.", "The magnetic order is undecided, since the lowest states are too close to rank with confidence. The spins lie 7.6 Å or more apart and hardly couple, so they would be paramagnetic at all but the lowest temperatures.", "A distortion to a lower symmetry strains the crystal by up to 0.8% and shifts atoms by up to 0.02 Å, which is averaged out in the structure that is given."]}, "run_times": {"this_property": ["r²SCAN+rVV10 single point with electric field gradients (10 atoms, 5×5×5 k-mesh, spin-polarised): 59 s on 4 vCPUs (Intel Xeon).", "r²SCAN+rVV10 single point (10 atoms, 5×5×5 k-mesh, spin-polarised): 85 s on 4 vCPUs (Intel Xeon).", "Together these used 9.6 vCPU-minutes."]}}